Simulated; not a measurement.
{"series": "Films of CoAl (CsCl type) with diffuse faces", "what_changes": "the face and the current's direction", "about": "These values are gathered from the members' own records, and the series may have further members that aren't given here. A pair of members is compared in the methods that have both. The methods disagree on it if two put it in opposite orders, each by more than any stated margin, and it's otherwise too close to tell if one is within that margin. Signs are counted likewise. A percentage is null where the mean size is within the margin. Agreement between methods doesn't show that they're right.", "quantities": [{"quantity": "the resistivity at 10 nm and 295 K, in µΩ cm", "methods_and_checks": ["Plane-wave PAW DFT, on perfect crystals, each at its functional's own 0 K lattice. Each film or square line is a flawless single crystal at 295 K, with the bulk's bands, and with walls that are assumed to scatter every electron diffusely. Grain boundaries, liners, surface states and confinement are left out, so the narrowest widths only show that model's limit. It's solved in the relaxation-time approximation, in which each state takes the transport time of the nearest patch of the Fermi surface in the bulk's full Boltzmann solution for scattering by phonons. A mean is over 192 evenly spread orientations, as for long grains in series. This model passed its lab check on elemental metals' films. With diffuse faces the main method differed from 16 measured rises in resistivity of thin single-crystal films, of 6 elemental metals and nearly all from one laboratory, by 39% on average (12 too low), where our limit for passing is 50%, and gave about half of the one magnet's. It differed from 12 less certain values by a factor of 1.5 on average. An earlier study of this model missed a stricter limit on more films. Lines are unchecked. No compound has a firm check. The indices count a conventional cell whose a, b and c are 2.82, 2.82 and 2.82 Å. It came out as an ordered magnet in r²SCAN, and is taken as fully ordered there. Its ordering temperature wasn't calculated. Our search can't find a magnetic order that needs a wider cell, or that is lower only once its own lattice has relaxed. In r²SCAN the program warned of a soft open shell, so its phonons, imaginary ones included, may be artefacts. In r²SCAN the program warned that its electronic state is probably unstable or nearly so, and so its phonons and resistivity may be far off. In r²SCAN the program warned that its phonons hadn't converged with their meshes. Its lattice has imaginary harmonic phonons at 295 K in r²SCAN, of up to 22i meV. Whether the real crystal keeps this structure wasn't calculated."], "members": [{"member": "(001), with the current along [100]"}, {"member": "(001), with the current at right angles to [100]"}, {"member": "(110), with the current along [001]"}, {"member": "(110), with the current at right angles to [001]"}, {"member": "(111), with the current along [10-1]"}, {"member": "(111), with the current at right angles to [10-1]"}]}]}